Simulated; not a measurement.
{"formula": "Na3VB6O13", "space_group": "P2_12_12_1", "property": "the gap and the moments in a hybrid functional", "method": {"name": "a hybrid functional, starting from the crystal as relaxed in r²SCAN", "program": "dft", "settings": {"hybrid": "B3LYP"}, "run_in": "B3LYP", "as_run": ["The DFT code calculated the crystal as relaxed in r²SCAN, with no atom moved, in B3LYP, which has 20% exact exchange at every range, with parameters fitted to molecules."], "in_general": "Bands and any moments are made self-consistent in the hybrid from the ground state's magnetic order, with atoms held and without spin–orbit coupling. The less a crystal screens, the more exact exchange it needs. In our tests against 125 nonmagnetic solids' measured gaps, HSE06 was mostly nearer where PBE0 gave under 5 eV, which averaged 0.5 too wide. PBE0 was nearer above. Beyond 6.5 eV both fell short. The DFT code gives the levels and the moments, and our own scripts find the band edges among them."}, "notes": ["The DFT code calculated the crystal as relaxed in r²SCAN, with no atom moved, in B3LYP, which has 20% exact exchange at every range, with parameters fitted to molecules."], "structure": {"cell": {"a": 7.657, "b": 10.181, "c": 12.463}, "sites": [["Na", "4a", 0.1306, 0.0046, 0.0196], ["Na", "4a", 0.2326, 0.291, 0.2638], ["Na", "4a", 0.243, 0.7261, 0.2621], ["V", "4a", 0.0502, 0.989, 0.7466], ["B", "4a", 0.0327, 0.6299, 0.0778], ["B", "4a", 0.033, 0.3707, 0.0767], ["B", "4a", 0.094, 0.0014, 0.2741], ["B", "4a", 0.1972, 0.2739, 0.5056], ["B", "4a", 0.1997, 0.7261, 0.5047], ["B", "4a", 0.2258, 0.5015, 0.9424], ["O", "4a", 0.0259, 0.8439, 0.8027], ["O", "4a", 0.0293, 0.1174, 0.3111], ["O", "4a", 0.0436, 0.0992, 0.8432], ["O", "4a", 0.0353, 0.8846, 0.3138], ["O", "4a", 0.1066, 0.8395, 0.497], ["O", "4a", 0.1117, 0.5003, 0.0414], ["O", "4a", 0.1138, 0.1574, 0.4916], ["O", "4a", 0.122, 0.5169, 0.8442], ["O", "4a", 0.1561, 0.3856, 0.4484], ["O", "4a", 0.1663, 0.7285, 0.0761], ["O", "4a", 0.1696, 0.2737, 0.0794], ["O", "4a", 0.1746, 0.6207, 0.4372], ["O", "4a", 0.2243, 0.0013, 0.1978]], "relaxed_in": "r²SCAN", "starting_structure": "a measured one from the Crystallography Open Database"}, "values": {"band_gap_by_B3LYP_in_eV": 5.42}, "notes_on_the_results": {"notes": ["Band gap (B3LYP): 5.42 eV, direct, at Γ. r²SCAN's own gap is 3.85 eV, and direct."]}, "run_times": {"this_calculation": ["B3LYP single point with band energies (92 atoms, 8 k-points, bands at 4 k-points): 1.9 min on 32 vCPUs (AMD EPYC)."]}}